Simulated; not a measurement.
{"material": "amorphous SiO₂/largely crystalline HfO₂ with an oxide layer of 75% Ce and 25% Ac", "family": "dipole layers between amorphous silica and largely crystalline hafnia", "design": {"dopant": "Ac", "codopant": "Ce", "share": 75}, "added_cations_1e14_per_cm2": {"Ac": 1.81, "Ce": 5.44}, "method": "Learned potentials made this structure. NEP89 quenched the two films, and PET-MAD relaxed them, and then, with every mass set to 25 u, melted the middle of the stack at 5000 K, held it at 3200 K for 4.5 ps, cooled it to 1400 K in 9 ps and then to 100 K, and relaxed it. r²SCAN at 500 eV (PAW, Γ point, dipole correction) then relaxed it for up to 12 steps, towards 0.12 eV/Å. Atoms tagged 0 stayed where the potentials put them, and those tagged 2 moved as one body. The undoped stacks' and crystalline oxides' values were calculated beforehand in the DFT code, with the same PAW files. A threshold shift is the vacuum step of a blank, which is the same stack with a layer of HfO₂, less this stack's.", "check_against_measurements": "This method missed its check: for six elements, differences between mean shifts were 0.32 V off, where 0.25 was allowed and predicting no change gives 0.44. That supports a large change's direction, and not its size. The other quantities are unchecked. No measured shift was compared for Ac. No measured shift was compared for Ce.", "limits": "There is no silicon channel, gate metal or fixed charge, and the layer was put at the interface by hand. The potentials have no explicit long-range electrostatics. PET-MAD's energies favour large dipoles more than r²SCAN's do, so it probably exaggerates differences between layers. The slab's free faces can set its gap. The melt's height is fixed by an assumed volume for each oxide, which the added thickness mostly repeats.", "note": "This is one small glass. Its step scatters from glass to glass by 0.6 to 1.2 V, depending on the layer, so only the mean of many is a prediction. A state's shares are as the DFT code divides it among the atoms, and another division would give other shares.", "zero_of_the_shifts": "The blank only adds HfO₂ to HfO₂, which should shift nothing, yet its vacuum step lies 0.26 ± 0.05 V from that of the stack with no layer, for an unknown cause. So the zero of these shifts is unsure by about that much, and those from the blank were mostly more negative than the measured ones.", "threshold_shift_of_all_cells_V": {"mean": -0.595, "standard_error": 0.069, "cells": 121, "mean_from_the_stack_with_no_layer": -0.328}, "r2SCAN": {"vacuum_step_hafnia_less_silica_eV": -0.522, "slab_gap_eV": 1.176, "highest_filled_state_shares": {"Si": 0.0, "O": 0.95, "Hf": 0.05, "Ac": 0.0, "Ce": 0.0}, "lowest_empty_state_shares": {"Si": 0.0, "O": 0.03, "Hf": 0.0, "Ac": 0.0, "Ce": 0.97}, "threshold_shift_V": -1.561, "largest_force_left_eV_per_angstrom": 0.105, "dopants": {"Ac": {"effective_coordination_number": 6.43, "oxygen_bond_angstrom": 2.595, "share_of_its_oxygens_on_Si": 0.36, "share_of_its_oxygens_on_Hf": 0.43}, "Ce": {"effective_coordination_number": 3.78, "oxygen_bond_angstrom": 2.128, "share_of_its_oxygens_on_Si": 0.41, "share_of_its_oxygens_on_Hf": 0.45}}, "Si_O_Si_bridges": 40, "oxygens_on_one_Si": 17, "O_O_bonds": 0}, "structure_from_the_learned_potentials": {"cell_angstrom": [10.5, 10.5, 30.0], "elements": "Si Si Si O O Si O Si O O O O O Si O Si O Si O O O Si O O Si O O O O O Si Si Si O Si Si O Si O O O O Si O Si O O O O O Si Si O O O Si Si O O O Si O O Si O O O O O O O O Hf O O O Hf O O O O O O O O O O O Hf Hf O O O O Hf O Hf Hf Hf Hf Hf O O O O Hf O Hf O Hf Hf O O O O Hf O O Hf O Hf Hf Hf O O Hf Hf O Hf Hf O O O O Hf O O O O O O O O O O O O O O Ac O O O O O O Ce Ce Ce Ce O Ac O Ce O Ce O", "tags": "10000010011110101010001000001111110011000001101000111111111011110110100012221221221222211111122111212121121212221121112221122111221221211122122111111111111111111111111", "positions_angstrom": [[4.376, 4.728, 11.446], [4.351, 6.326, 8.948], [2.448, 8.462, 8.099], [2.838, 4.144, 6.259], [7.627, 9.33, 5.401], [5.653, 1.527, 7.848], [5.232, 0.698, 9.141], [7.677, 0.293, 6.096], [6.146, 0.677, 6.529], [2.718, 6.563, 16.048], [1.183, 6.705, 13.677], [4.022, 6.006, 10.478], [3.288, 4.837, 12.597], [7.079, 5.138, 6.202], [5.592, 9.744, 13.375], [1.261, 4.443, 6.509], [1.636, 3.4, 10.364], [0.442, 7.311, 6.45], [4.506, 9.438, 10.92], [1.574, 8.473, 6.716], [0.241, 3.421, 5.708], [9.214, 2.897, 6.024], [7.84, 1.828, 11.989], [8.537, 1.519, 5.365], [8.112, 7.9, 6.031], [5.745, 7.101, 8.79], [7.882, 7.853, 7.652], [10.353, 6.924, 7.901], [9.61, 3.976, 10.014], [1.228, 0.449, 14.258], [0.233, 7.323, 9.482], [8.273, 7.993, 11.297], [2.0, 5.069, 16.387], [0.755, 5.956, 10.203], [7.291, 6.694, 8.641], [4.309, 4.074, 6.938], [5.943, 4.814, 11.868], [5.172, 8.655, 12.183], [3.362, 9.729, 8.447], [4.557, 2.524, 7.25], [8.149, 4.062, 5.64], [8.451, 0.153, 7.514], [8.473, 1.536, 8.382], [9.704, 8.123, 10.398], [3.972, 10.432, 9.769], [7.405, 5.312, 7.793], [1.467, 8.366, 9.37], [3.285, 7.091, 8.013], [7.002, 2.208, 8.452], [9.685, 7.836, 5.597], [3.018, 8.12, 16.509], [8.774, 0.638, 11.361], [7.889, 6.594, 10.138], [4.158, 3.188, 10.896], [10.24, 0.636, 12.134], [0.714, 1.52, 13.17], [6.817, 9.63, 14.492], [9.037, 1.214, 9.841], [2.894, 0.992, 10.311], [4.376, 4.826, 8.372], [2.716, 2.427, 11.038], [2.778, 4.529, 17.658], [4.107, 7.655, 12.832], [0.617, 4.426, 9.682], [0.984, 4.418, 8.129], [6.974, 8.128, 15.144], [2.838, 8.993, 15.191], [9.368, 2.627, 7.622], [2.125, 2.067, 12.506], [7.318, 6.586, 5.467], [1.026, 5.926, 5.871], [5.529, 4.662, 6.012], [1.04, 10.121, 20.456], [3.753, 6.422, 22.812], [6.24, 1.176, 24.572], [3.753, 9.922, 22.814], [6.534, 9.967, 20.467], [6.282, 6.422, 22.615], [1.035, 6.418, 22.636], [2.15, 4.388, 20.416], [6.239, 4.674, 24.569], [3.44, 1.168, 24.632], [7.74, 8.124, 20.52], [8.68, 8.17, 24.635], [0.994, 4.669, 24.592], [6.24, 8.179, 24.565], [9.009, 2.915, 22.82], [4.598, 8.06, 17.051], [6.468, 6.41, 20.545], [3.906, 8.166, 19.18], [5.146, 8.207, 20.958], [7.274, 2.859, 18.442], [8.874, 1.92, 16.472], [6.282, 9.929, 22.611], [2.292, 6.419, 24.215], [5.173, 6.382, 18.994], [0.921, 6.239, 20.521], [3.777, 4.822, 19.367], [10.127, 1.167, 23.115], [9.168, 8.244, 19.08], [7.533, 9.92, 24.2], [2.771, 6.691, 19.923], [1.036, 9.92, 22.634], [8.836, 7.456, 12.769], [5.094, 1.03, 20.879], [2.291, 2.918, 24.215], [5.13, 2.01, 14.528], [10.124, 4.667, 23.118], [7.515, 4.806, 20.116], [7.532, 6.42, 24.202], [2.291, 9.919, 24.216], [9.009, 9.918, 22.818], [0.103, 8.206, 20.893], [10.336, 9.898, 18.876], [6.284, 2.918, 22.612], [0.731, 2.953, 20.465], [6.196, 10.342, 15.857], [7.583, 1.198, 20.41], [7.532, 2.916, 24.201], [3.44, 8.169, 24.631], [4.871, 4.672, 23.096], [6.5, 8.73, 17.154], [6.448, 2.981, 20.27], [1.037, 2.914, 22.633], [3.755, 2.921, 22.816], [3.234, 6.228, 13.942], [3.85, 1.01, 19.14], [2.243, 4.461, 14.904], [4.87, 8.173, 23.094], [4.872, 1.172, 23.095], [2.041, 1.521, 19.792], [0.996, 8.171, 24.592], [8.678, 4.666, 24.633], [7.729, 9.765, 18.473], [10.125, 8.17, 23.117], [10.147, 3.072, 18.827], [10.326, 1.162, 21.029], [5.283, 9.801, 18.814], [0.996, 1.171, 24.592], [8.682, 1.166, 24.634], [7.798, 7.29, 17.809], [9.01, 6.419, 22.823], [3.439, 4.671, 24.63], [10.232, 4.688, 21.066], [6.545, 7.826, 11.847], [5.112, 4.724, 21.009], [8.385, 4.933, 15.167], [5.204, 5.764, 14.554], [4.648, 2.943, 19.192], [8.777, 4.859, 17.715], [10.12, 8.296, 15.721], [2.302, 8.425, 17.892], [10.205, 6.512, 18.944], [0.384, 5.136, 16.429], [2.957, 9.739, 20.06], [10.337, 2.761, 13.745], [10.438, 4.965, 14.124], [8.845, 1.318, 18.399], [6.99, 6.16, 13.762], [3.776, 0.745, 15.094], [8.48, 4.582, 12.631], [7.675, 2.259, 14.509], [8.082, 9.681, 11.277], [0.125, 8.84, 14.063], [8.18, 10.347, 14.081], [7.752, 3.856, 10.896], [3.601, 0.942, 17.148]]}, "structure_after_r2SCAN": {"cell_angstrom": [10.5, 10.5, 30.0], "elements": "Si Si Si O O Si O Si O O O O O Si O Si O Si O O O Si O O Si O O O O O Si Si Si O Si Si O Si O O O O Si O Si O O O O O Si Si O O O Si Si O O O Si O O Si O O O O O O O O Hf O O O Hf O O O O O O O O O O O Hf Hf O O O O Hf O Hf Hf Hf Hf Hf O O O O Hf O Hf O Hf Hf O O O O Hf O O Hf O Hf Hf Hf O O Hf Hf O Hf Hf O O O O Hf O O O O O O O O O O O O O O Ac O O O O O O Ce Ce Ce Ce O Ac O Ce O Ce O", "tags": "10000010011110101010001000001111110011000001101000111111111011110110100012221221221222211111122111212121121212221121112221122111221221211122122111111111111111111111111", "positions_angstrom": [[4.069, 4.862, 11.503], [4.351, 6.326, 8.948], [2.448, 8.462, 8.099], [2.838, 4.144, 6.259], [7.627, 9.33, 5.401], [5.653, 1.527, 7.848], [5.16, 0.776, 9.169], [7.677, 0.293, 6.096], [6.146, 0.677, 6.529], [2.27, 6.908, 16.016], [0.902, 7.052, 13.609], [3.914, 6.109, 10.458], [2.923, 5.135, 12.562], [7.079, 5.138, 6.202], [5.594, 9.936, 13.213], [1.261, 4.443, 6.509], [1.204, 3.246, 10.399], [0.442, 7.311, 6.45], [4.37, 9.491, 10.91], [1.574, 8.473, 6.716], [0.241, 3.421, 5.708], [9.214, 2.897, 6.024], [7.686, 1.913, 11.863], [8.537, 1.519, 5.365], [8.112, 7.9, 6.031], [5.745, 7.101, 8.79], [7.882, 7.853, 7.652], [10.353, 6.924, 7.901], [9.323, 4.08, 9.818], [0.894, 0.824, 14.443], [0.205, 7.309, 9.491], [8.232, 8.009, 11.325], [1.539, 5.418, 16.314], [0.628, 5.901, 10.21], [7.291, 6.694, 8.641], [4.309, 4.074, 6.938], [5.624, 4.851, 11.982], [5.159, 8.779, 12.129], [3.362, 9.729, 8.447], [4.557, 2.524, 7.25], [8.149, 4.062, 5.64], [8.451, 0.153, 7.514], [8.473, 1.536, 8.382], [9.652, 8.103, 10.396], [3.879, 10.505, 9.763], [7.405, 5.312, 7.793], [1.464, 8.326, 9.378], [3.285, 7.091, 8.013], [7.002, 2.208, 8.452], [9.685, 7.836, 5.597], [2.656, 8.471, 16.383], [8.697, 0.732, 11.355], [7.843, 6.572, 10.154], [3.787, 3.361, 10.9], [10.107, 0.82, 12.216], [0.49, 1.809, 13.236], [6.66, 9.806, 14.463], [9.054, 1.184, 9.823], [2.774, 1.045, 10.304], [4.376, 4.826, 8.372], [2.446, 2.457, 11.037], [2.246, 4.838, 17.603], [4.241, 7.699, 12.892], [0.392, 4.4, 9.622], [0.984, 4.418, 8.129], [6.658, 8.304, 15.105], [2.587, 9.231, 14.98], [9.368, 2.627, 7.622], [1.978, 2.12, 12.562], [7.318, 6.586, 5.467], [1.026, 5.926, 5.871], [5.529, 4.662, 6.012], [0.57, 10.477, 20.402], [3.257, 6.769, 22.75], [5.744, 1.522, 24.509], [3.257, 10.268, 22.752], [6.06, 10.297, 20.426], [5.786, 6.769, 22.552], [0.539, 6.765, 22.573], [1.677, 4.75, 20.384], [5.743, 5.02, 24.506], [2.945, 1.515, 24.57], [7.247, 8.466, 20.499], [8.184, 8.517, 24.572], [0.499, 5.015, 24.529], [5.744, 8.525, 24.502], [8.514, 3.262, 22.758], [4.211, 8.364, 16.945], [5.967, 6.752, 20.481], [3.425, 8.511, 19.094], [4.639, 8.546, 20.888], [6.801, 3.185, 18.415], [8.444, 2.368, 16.435], [5.786, 10.276, 22.548], [1.796, 6.766, 24.153], [4.659, 6.722, 18.934], [0.427, 6.574, 20.462], [3.28, 5.169, 19.301], [9.631, 1.514, 23.052], [8.706, 8.572, 19.068], [7.037, 10.267, 24.137], [2.227, 7.052, 19.744], [0.541, 10.267, 22.572], [8.707, 7.431, 12.807], [4.598, 1.372, 20.809], [1.796, 3.264, 24.152], [4.82, 2.238, 14.379], [9.628, 5.014, 23.055], [7.014, 5.149, 20.073], [7.037, 6.766, 24.139], [1.796, 10.266, 24.153], [8.513, 10.265, 22.756], [-0.401, 8.548, 20.837], [9.879, 10.224, 18.83], [5.788, 3.265, 22.55], [0.264, 3.304, 20.413], [5.991, 10.609, 15.742], [7.092, 1.529, 20.365], [7.036, 3.263, 24.139], [2.944, 8.516, 24.569], [4.375, 5.018, 23.033], [6.085, 9.056, 17.132], [5.949, 3.32, 20.216], [0.541, 3.26, 22.57], [3.259, 3.267, 22.754], [2.933, 6.499, 13.956], [3.373, 1.35, 19.086], [1.866, 4.81, 14.845], [4.374, 8.52, 23.031], [4.376, 1.518, 23.032], [1.549, 1.857, 19.688], [0.5, 8.517, 24.53], [8.183, 5.013, 24.57], [7.297, 10.098, 18.435], [9.63, 8.516, 23.055], [9.671, 3.413, 18.784], [9.848, 1.516, 20.955], [4.842, 10.117, 18.742], [0.5, 1.518, 24.53], [8.186, 1.513, 24.571], [7.296, 7.596, 17.831], [8.514, 6.766, 22.76], [2.943, 5.018, 24.568], [9.747, 5.025, 21.003], [6.497, 7.931, 11.719], [4.604, 5.077, 20.945], [7.932, 5.221, 15.014], [4.778, 5.881, 14.695], [4.152, 3.287, 19.131], [8.28, 5.157, 17.645], [9.804, 8.549, 15.74], [1.926, 8.928, 17.71], [9.731, 6.843, 18.878], [-0.08, 5.499, 16.255], [2.479, 10.076, 19.996], [10.134, 3.118, 13.614], [10.054, 5.397, 13.982], [8.395, 1.651, 18.371], [6.498, 6.335, 13.759], [3.404, 1.088, 15.035], [8.188, 4.704, 12.536], [7.371, 2.491, 14.411], [8.139, 9.719, 11.371], [-0.217, 9.207, 14.12], [8.086, 10.464, 14.133], [7.505, 3.993, 10.85], [3.272, 1.277, 17.074]]}, "run_times": ["melt and quench of 2 cells with the learned potential PET-MAD, 64 runs (167 atoms): 2,176 to 5,663 s each on 4 vCPUs (AMD EPYC, Intel Xeon).", "r²SCAN relaxation, 126 runs (167 atoms): 623 to 8,731 s each on 16 vCPUs (AMD EPYC, Intel Xeon).", "HSE06 single point, 4 runs (167 atoms): 1,169 to 1,828 s each on 16 vCPUs (AMD EPYC, Intel Xeon).", "r²SCAN relaxation, with no result as it passed its time limit: 21,604 s on 16 vCPUs (Intel Xeon)."]}